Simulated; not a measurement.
{"formula": "Zn3SeS2", "space_group": "Cc", "property": "band gap under pressure", "method": {"name": "r²SCAN, from cells of slightly less and more volume with the shape and atoms relaxed, at 0 K", "program": "dft", "known_error": "In our tests of r²SCAN on nine mostly stiff crystals without moments, the gap's dE/d ln V was on average 1.0 eV from the measured one and its dE/dP 7 meV per GPa, though a soft crystal's error per GPa can be many times that."}, "notes": ["The remaining notes are on the crystal's structure and ground state.", "The gap in r²SCAN is typically 20 to 30% too narrow, by our tests."], "structure": {"cell": {"a": 6.712, "b": 11.63, "c": 6.71, "beta": 109.46}, "sites": [["Zn", "4a", 0, 0.0828, 0], ["Zn", "4a", 0.0152, 0.2437, 0.5009], ["Zn", "4a", 0.0183, 0.4102, 0.0132], ["Se", "4a", 0.386, 0.0848, 0.1288], ["S", "4a", 0.3857, 0.2524, 0.6301], ["S", "4a", 0.3865, 0.417, 0.1297]], "relaxed_in": "r²SCAN", "starting_structure": "a calculated one from the Alexandria database"}, "values": {"gap_slope_with_pressure_meV_per_GPa": 61.6, "gap_slope_with_log_volume_eV": -4.54, "least_direct_gap_slope_with_log_volume_eV": -4.54, "hydrostatic_bulk_modulus_GPa": 73.7}, "ground_state": {"method": "r²SCAN", "program": "dft", "energy_above_hull_meV_per_atom": 6, "band_gap_eV": 2.37, "magnetic_order": "none"}, "notes_on_the_results": {"notes": ["With 2% less and more volume (steps of 0.02 in ln V), and the shape and atoms relaxed, the pressure changes by +1.54 and −1.41 GPa, which is a bulk modulus of 73.7 GPa. Each 1% of volume changes a by 0.33%, b by 0.34% and c by 0.33%, and the angles too.", "The r²SCAN gap changes by +91 meV when squeezed and by −90 meV when stretched, so dE/d ln V is −4.54 eV and dE/dP is 61.6 meV per GPa.", "The gap stays direct, so the least direct gap has nearly the same slope."]}, "run_times": {"this_property": ["r²SCAN relaxation in a fixed cell, 7 runs (12 atoms, 180 k-points): from 17 s (1 step) to 29 s (4 steps) on 16 vCPUs (AMD EPYC), summing to 2.7 min.", "r²SCAN single point with band energies, 3 runs (12 atoms, 36 k-points): from 21 s (bands at 44 k-points) to 25 s (bands at 58 k-points) on 4 vCPUs (AMD EPYC), summing to 70 s.", "Together these used 47 vCPU-minutes."]}}